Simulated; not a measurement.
{"formula": "Y4SnTe2S", "space_group": "Imma", "property": "relaxed structure and formation energy", "method": {"name": "r²SCAN+rVV10", "program": "dft"}, "notes": ["A learned potential took the relaxation's first steps, and DFT finished it. No distortion of lower symmetry was looked for, except any that an order of spins or orbitals brings, so the crystal may be unstable against one.", "The values with spin–orbit coupling rest on a further run, with no atom moved. All the others leave it out.", "The hull is built from a list of measured and predicted phases of these elements, in the same method. Most of those were relaxed by a learned potential and then loosely by DFT, which in a few left the potential's cell as it was.", "In our tests the cohesive energies of 22 transition metals missed by 0.4 eV per atom on average, and a compound carries its elements' errors in proportion.", "The states at the Fermi level are averaged over about 0.1 eV.", "A label such as Y1 counts that element's sites, in the structure's order.", "Our list of phases has no other structure of this formula, so none was compared."], "values": {"formation_energy_eV_per_atom": -1.597, "energy_above_hull_meV_per_atom": 51, "cohesive_energy_eV_per_atom": 5.21, "band_gap_eV": 0.0, "states_at_fermi_level_per_eV_per_atom": 0.38, "unenhanced_sommerfeld_coefficient_mJ_per_K2_per_mol_of_atoms": 0.89, "density_g_per_cm3": 5.79, "volume_Å3_per_atom": 27.29, "magnetic_order": "none", "formation_energy_with_spin_orbit_eV_per_atom": -1.594, "band_gap_with_spin_orbit_eV": 0.0, "states_at_fermi_level_with_spin_orbit_per_eV_per_atom": 0.38, "dimensions_of_bonding": 3, "is_polar": false, "nearest_neighbours_Å": {"Y–S": 2.86, "Y–Sn": 2.96, "Y–Te": 3.07}, "neighbours": {"Y1": "2 S at 2.86 Å, 1 Sn at 2.96 Å and 3 Te (1 at 3.08 and 2 at 3.17 Å)", "Y2": "1 S at 2.86 Å, 2 Sn at 2.96 Å and 3 Te (2 at 3.07 and 1 at 3.16 Å) [YSTe₃, with angles of 86, 89, 92 and 177°]", "Sn": "6 Y at 2.96 Å [octahedron, angles 84 to 96°]", "Te1": "6 Y (4 at 3.07 and 2 at 3.08 Å)", "Te2": "6 Y (2 at 3.16 and 4 at 3.17 Å)", "S": "6 Y at 2.86 Å"}, "shortest_distances_of_other_pairs_Å": {"Y–Y": 3.85}, "lowest_mixture_of_other_formulas": [{"formula": "Y3SnTe2", "space_group": "C2/c", "share_of_atoms": 0.6, "formation_energy_eV_per_atom": -1.426, "structure_is_from": "Alexandria"}, {"formula": "Y2TeS", "space_group": "P6_3/mmc", "share_of_atoms": 0.2, "formation_energy_eV_per_atom": -1.982, "structure_is_by_analogy": true}, {"formula": "Y7S8", "space_group": "Fm-3m", "share_of_atoms": 0.125, "formation_energy_eV_per_atom": -2.378, "structure_is_by_analogy": true}, {"formula": "Y5Sn3S", "space_group": "P6_3/mcm", "share_of_atoms": 0.075, "formation_energy_eV_per_atom": -1.31, "structure_is_by_analogy": true}], "energy_above_that_mixture_meV_per_atom": 51}, "structure": {"cell": {"a": 8.467, "b": 8.566, "c": 12.039}, "sites": [["Y", "8h", 0, 0.0255, 0.7548], ["Y", "8i", 0.2414, 0.25, 0.9879], ["Sn", "4a", 0, 0, 0], ["Te", "4b", 0, 0, 0.5], ["Te", "4c", 0.25, 0.25, 0.25], ["S", "4d", 0.25, 0.25, 0.75]], "relaxed_in": "r²SCAN+rVV10", "before_relaxation": {"source": "a calculated one from the Alexandria database", "space_group": "Imma", "cell": {"a": 8.502, "b": 8.624, "c": 12.113}, "sites": [["Y", "8h", 0, 0.0274, 0.7544], ["Y", "8i", 0.2421, 0.25, 0.9869], ["Sn", "4a", 0, 0, 0], ["Te", "4b", 0, 0, 0.5], ["Te", "4c", 0.25, 0.25, 0.25], ["S", "4d", 0.25, 0.25, 0.75]]}}, "notes_on_the_results": {"notes": ["Through its 3 Te and 2 S, Y1 shares edges with 8 Y, and corners with 9 Y (Y–S/Te–Y 88 to 180°). Through its 3 Te and 1 S, Y2 shares edges with 5 Y, and corners with 10 Y (Y–S/Te–Y 88 to 180°). That count leaves out Sn.", "The formation energy is relative to hcp Y (ferromagnetic in r²SCAN+rVV10, unlike the real metal; the moments lower that metal by about 40 meV per Y atom), grey Sn, trigonal Te and orthorhombic S₈.", "No lower state came from starting with parallel or opposed spins."], "on_the_method": {"known_error": "On compounds with a large volume per atom in our tests, it missed measured formation enthalpies by 0.06 eV per atom and volumes by 1.7% on average. Its competing phases and elements may have used any of our builds. Put on one zero, their energies agreed within 0.13 meV per atom in nine of ten, but about one magnetic run in fifty ended in another state."}}, "run_times": {"relaxation_and_ground_state": ["The learned potential PET-MAD, first guess at the structure, which DFT may not use (16 atoms): 10 s on 4 vCPUs (AMD EPYC).", "r²SCAN+rVV10 single point, 2 runs (16 atoms): 27 s (72 k-points, light settings) and 33 s (3×3×3 k-mesh, spin-polarised) on 4 vCPUs (Intel Xeon).", "r²SCAN+rVV10 single point, 9 runs: from 7 s (16 atoms, 72 k-points, spin-polarised, light settings) to 20 s (32 atoms, 36 k-points, spin-polarised, light settings) on 16 vCPUs, summing to 1.8 min.", "r²SCAN+rVV10 relaxation, 2 runs (16 atoms, 4 steps): 13 s (108 k-points) and 14 s (192 k-points) on 16 vCPUs (AMD EPYC).", "r²SCAN+rVV10 single point with band energies (16 atoms, 5×5×5 k-mesh, bands at 95 k-points): 20 s on 16 vCPUs (AMD EPYC).", "r²SCAN+rVV10 single point with density of states (16 atoms, 48 k-points, 384-point k-mesh for the density of states): 39 s on 16 vCPUs (Intel Xeon).", "r²SCAN+rVV10+SOC single point with density of states (16 atoms, 48 k-points, 384-point k-mesh for the density of states): 2.0 min on 16 vCPUs (Intel Xeon).", "Together these used 89 vCPU-minutes."]}}